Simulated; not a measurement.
{"formula": "RuIrSi2", "space_group": "Cm", "property": "electric field gradients and quadrupole couplings", "method": {"name": "r²SCAN", "program": "dft", "known_error": "These runs use's own PAW data, which differ from the ground state's."}, "notes": ["The gradients are for atoms at rest. Vzz is the tensor's principal value of largest size. A coupling is the size of eQVzz/h, for the isotope's tabulated quadrupole moment Q (Stone, IAEA, INDC(NDS)-0833, 2021). A site's number counts its element's sites in the structure's order.", "Spin–orbit coupling is left out, which can move the gradients at and beside Ir. In our tests it moved some heavy elements' by next to nothing, and Bi's in Bi₂Se₃ by over half."], "caution": "Some of these results are doubtful; see the notes after them.", "values": {"sites": {"Ru": {"Vzz_1e21_V_per_m2": -6.68, "asymmetry": 0.19, "isotope": "101Ru", "quadrupole_coupling_size_MHz": 74.3, "highest_NQR_line_MHz": 22.1}, "Ir": {"Vzz_1e21_V_per_m2": -18.0, "asymmetry": 0.97, "isotope": "191Ir", "quadrupole_coupling_size_MHz": 354, "highest_NQR_line_MHz": 203}, "Si1": {"Vzz_1e21_V_per_m2": -3.14, "asymmetry": 0.28}, "Si2": {"Vzz_1e21_V_per_m2": -3.59, "asymmetry": 0.01}}}, "structure": {"cell": {"a": 8.669, "b": 2.887, "c": 4.264, "beta": 104.18}, "sites": [["Ru", "2a", 0, 0, 0], ["Ir", "2a", 0.2282, 0, 0.5963], ["Si", "2a", 0.4869, 0, 0.4719], ["Si", "2a", 0.7368, 0, 0.109]], "relaxed_in": "r²SCAN", "starting_structure": "a calculated one from the Alexandria database"}, "ground_state": {"method": "r²SCAN", "program": "dft", "energy_above_hull_meV_per_atom": 100, "magnetic_order": "none"}, "notes_on_the_results": {"notes": ["By Löwdin's projections in the DFT code, Ir's d orbitals hold 8.08 electrons, and dxy + dx²−y² − (dxz + dyz)/2 − dz² is −0.03, with z along the axis of Vzz. These counts move charge from anions to cations, so they compare only between sites with like neighbours, and to about 0.03 electron. A positive imbalance makes Vzz more positive, but uneven p orbitals, which aren't counted, often outweigh it.", "The gradient at Ir is less sure than the known error says.", "At Ru, Si1 and Si2, a coarser mesh of k-points may change the gradient by up to a quarter, or by 0.04 × 10²¹ V/m² where it is small.", "Where the asymmetry is near 1, Vzz's sign and axis say little."]}, "run_times": {"this_property": ["r²SCAN single point with electric field gradients (4 atoms, 21,296 k-points): 73 s on 16 vCPUs (Intel Xeon).", "r²SCAN single point with electric field gradients on a coarser k-mesh as a check (4 atoms, 8,192 k-points): 2.7 min on 4 vCPUs (Intel Xeon).", "r²SCAN single point (4 atoms, 4,680 k-points): 52 s on 16 vCPUs (Intel Xeon).", "Together these used 44 vCPU-minutes."]}}